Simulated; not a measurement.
{"formula": "La4InSb2", "space_group": "I-42d", "property": "magnetic moments under pressure", "method": {"name": "r²SCAN+rVV10, from cells of slightly less and more volume with the shape and atoms relaxed, at 0 K", "program": "dft", "known_error": "In our tests of r²SCAN on three strongly magnetic metals, the net moment's fall with pressure was within 12% of the measured one in two of them, but three times too small in YFe₂, and in 29 crystals whose d ln m/d ln V was 1 or more, another meta-GGA found no magnetic order in half, and typically differed by a factor of two in the rest."}, "notes": ["The values leave out spin–orbit coupling."], "caution": "The crystal's structure or ground state is in some doubt; see the notes after the results.", "values": {"log_moment_slope_with_log_volume": 9.13, "hydrostatic_bulk_modulus_GPa": 52.3}, "structure": {"cell": {"a": 9.695, "c": 9.803}, "sites": [["La", "16e", 0.0702, 0.1792, 0.304], ["In", "4a", 0, 0, 0], ["Sb", "8d", 0.3761, 0.25, 0.125]], "relaxed_in": "r²SCAN+rVV10", "starting_structure": "a calculated one, made by putting other elements into a structure from the Materials Project or the Crystallography Open Database and relaxing it with the learned potential PET-OMat"}, "ground_state": {"method": "r²SCAN+rVV10", "program": "dft", "energy_above_hull_meV_per_atom": 21, "magnetic_order": "ferromagnetic", "kind_of_order_is_decided_in_this_method": false}, "notes_on_the_results": {"notes": ["With 2% less and more volume (steps of 0.02 in ln V), and the shape and atoms relaxed, in the same magnetic order, the pressure changes by +1.09 and −1.00 GPa, which is a bulk modulus of 52.3 GPa. Each 1% of volume changes a by 0.35% and c by 0.31%.", "The integral of the spin density's size, which is 0.11 μB per atom, changes by −20.21% when squeezed and by +16.30% when stretched, so d ln m/d ln V is 9.13. The net moment changes by −0.119 and +0.094 μB per formula unit.", "The remaining notes are on the crystal's structure and ground state.", "The magnetic order is undecided, since the lowest states are too close to rank with confidence. DFT often gives a metal weak moments that the real one lacks, so this one's may not be real."]}, "run_times": {"this_property": ["r²SCAN+rVV10 relaxation in a fixed cell, 5 runs (14 atoms, 192 k-points, spin-polarised): from 87 s (1 step) to 9.0 min (4 steps) on 16 vCPUs, summing to 19 min."]}}